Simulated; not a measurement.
{"material": "amorphous As₃₈Se₆₂", "family": "infrared chalcogenide glasses", "design": {"base": "As", "second": "Se", "second_percent": 62, "third": null, "third_percent": 0, "fourth": null, "fourth_percent": 0}, "nominal_atomic_percent": {"As": 38.0, "Se": 62.0}, "method": "One cell of this glass, which learned potentials quenched from the melt and DFT then relaxed. One cell's values scatter about the glass's. The melts were cooled under a load, which was chosen to bring six trial glasses near their measured densities. So fast a quench leaves more disorder than a real glass has, and the composition may really crystallise or unmix. VASP then calculated the cells in r²SCAN+rVV10 at one k-point, without spin. A cell counts as relaxed if no force is over 0.15 eV/Å. A learned potential proposes how the ions follow a strain or a field, and directions in which it slides are pinned. That can leave one cell's modulus a fifth too high. The moduli are Voigt's averages, an upper bound. Neighbours are counted within 0.4 Å of the sum of their covalent radii but not across four-membered rings, and their means are over the atoms. The mean bond length averages each kind of bond's median. The formation energy is from the elements' crystals and molecules, whose runs had their own cutoff and k-meshes, with no correction. The electrons' responses are plain r²SCAN's. The spectrum is of independent electrons on a finer mesh, with the empty bands raised by HSE06's shift. Tauc's line is fitted where α is 100,000 to 400,000 per cm. The index is at 1550 nm, from that spectrum alone. The index leaves out the defects' absorption, below the Tauc gap or under 0.25 eV in r²SCAN. A nearly gapless cell's index can be a fifth from the others'.", "check_against_measurements": {"summary": "Against measurements on chalcogenide films and glasses, this method's mean error, and its root-mean-square error in a change, were: density 3% low and 4% (32 cases, and 1 with no value); Young's modulus 14% low and 20% (32 cases); index 7% high and 11% (18 cases); dielectric constant κ 4% high and 24% (8 cases, and 2 with no value); Tauc gap 22% low and 29% (27 cases). Over amorphous materials of all sorts, they were 1% high and 2% for 50 bond lengths, and 1% high and 13% for 53 coordination numbers. Between like materials the Tauc gap did no better than predicting no change. There were too few cases to judge dielectric constant κ. No formation energy or thermal conductivity was compared.", "properties": {"density": {"bar": "met", "least_change_taken_as_resolved": "10%"}, "Young's modulus": {"bar": "missed, with an error in a change of 20%, against a bar of 13% and 44% for predicting no change", "least_change_taken_as_resolved": "22%"}, "refractive index": {"bar": "missed, with an error in a change of 11%, against a bar of 3.5% and 22% for predicting no change", "least_change_taken_as_resolved": "13%"}, "mean bond length": {"bar": "missed, with an error in a change of 2.7% among films, against a bar of 2% and 22% for predicting no change", "least_change_taken_as_resolved": "4%"}, "mean coordination number": {"bar": "missed, with an error in a change of 13% (15% among films), against a bar of 10% and 69% for predicting no change", "least_change_taken_as_resolved": "17%"}}, "failed": {"Tauc gap, between like materials": "an error in a change of 29%, against a bar of 9% and 24% for predicting no change"}}, "atoms_in_the_cell": {"As": 38, "Se": 62}, "density_g_per_cm3": 4.403, "youngs_modulus_gpa": 11.818, "mean_coordination": 2.38, "mean_bond_length_angstrom": 2.424, "formation_energy_ev_per_atom": -0.029, "static_dielectric_constant": 11.419, "refractive_index": 2.837, "tauc_gap_ev": 1.604, "bulk_modulus_gpa": 12.442, "shear_modulus_gpa": 4.404, "electronic_dielectric_constant": 7.639, "hse06_gap_between_levels_at_gamma_ev": 1.72, "failures": [], "structure_from_the_learned_potential": {"cubic_cell_side_angstrom": 14.283, "positions_angstrom": {"As": [[13.487, 13.621, 2.842], [0.313, 10.02, 0.769], [5.314, 2.168, 3.442], [12.405, 10.693, 5.575], [1.414, 10.461, 5.861], [7.098, 13.783, 8.996], [6.069, 11.798, 7.892], [9.691, 0.755, 11.516], [11.8, 6.873, 2.481], [6.481, 5.79, 6.702], [9.395, 11.241, 12.584], [7.402, 12.768, 4.848], [8.738, 7.363, 0.82], [3.966, 8.02, 6.373], [1.451, 7.483, 3.359], [12.716, 0.141, 12.563], [13.132, 7.072, 12.444], [6.898, 13.333, 12.35], [8.165, 9.161, 10.181], [13.583, 12.93, 8.221], [6.442, 6.572, 12.482], [11.196, 4.834, 5.652], [9.94, 7.403, 6.305], [6.502, 13.321, 1.247], [2.576, 0.298, 0.775], [1.489, 9.975, 10.649], [11.594, 4.177, 14.038], [11.851, 0.338, 5.735], [8.846, 2.48, 4.713], [2.275, 12.637, 12.524], [7.275, 3.777, 9.721], [3.353, 4.432, 6.347], [3.379, 8.334, 14.092], [13.031, 2.216, 11.217], [7.706, 9.611, 3.322], [11.362, 5.927, 9.346], [4.598, 5.5, 2.938], [1.325, 1.989, 2.058]], "Se": [[4.873, 3.571, 9.318], [9.521, 6.074, 2.745], [1.813, 0.622, 11.714], [4.584, 5.024, 12.598], [0.199, 11.536, 11.992], [4.416, 0.032, 2.39], [10.922, 8.13, 8.344], [8.942, 11.068, 1.789], [7.572, 7.936, 6.5], [11.412, 10.168, 13.383], [14.245, 9.414, 3.067], [3.566, 8.484, 4.0], [11.454, 12.087, 7.333], [13.711, 3.675, 13.021], [6.612, 8.224, 1.725], [3.326, 1.669, 13.22], [2.694, 10.424, 0.749], [9.512, 0.738, 6.269], [3.859, 0.066, 6.94], [3.049, 9.918, 7.545], [9.497, 12.547, 3.542], [2.106, 8.07, 12.021], [9.544, 11.155, 10.192], [6.014, 9.965, 9.411], [12.981, 4.985, 1.554], [12.246, 9.09, 11.45], [10.65, 2.269, 3.103], [2.684, 4.472, 4.026], [2.318, 6.458, 7.169], [13.586, 6.361, 10.155], [8.124, 11.39, 6.689], [2.458, 1.387, 8.252], [7.716, 5.4, 14.154], [8.218, 4.321, 7.541], [7.747, 9.453, 12.57], [10.716, 2.819, 10.854], [13.843, 9.337, 6.933], [1.148, 0.392, 3.873], [10.544, 9.293, 4.918], [6.067, 0.903, 7.3], [10.938, 6.197, 12.855], [12.361, 2.588, 4.663], [3.858, 5.394, 10.396], [13.426, 1.205, 1.272], [7.554, 6.057, 10.397], [1.461, 3.033, 6.879], [0.831, 12.757, 6.33], [14.026, 12.369, 0.812], [11.389, 13.5, 10.729], [6.513, 4.877, 4.401], [3.336, 11.538, 10.668], [5.47, 0.033, 10.71], [13.031, 0.952, 7.722], [5.397, 12.084, 13.807], [5.016, 3.542, 1.52], [12.541, 4.677, 7.612], [7.571, 1.411, 2.969], [7.114, 0.813, 13.984], [1.943, 6.801, 1.08], [10.641, 0.591, 13.719], [12.753, 6.338, 4.661], [5.927, 11.187, 3.709]]}}, "structure_relaxed_by_dft": {"cubic_cell_side_angstrom": 14.294, "positions_angstrom": {"As": [[13.773, 13.651, 3.139], [0.509, 10.099, 0.837], [5.291, 2.178, 3.488], [12.325, 10.595, 5.499], [1.51, 10.615, 5.633], [7.029, 14.058, 8.822], [5.989, 11.908, 8.045], [10.066, 0.686, 11.621], [11.69, 6.851, 2.574], [6.045, 5.644, 6.576], [9.57, 10.878, 12.626], [7.243, 12.603, 4.919], [8.7, 7.334, 0.781], [3.531, 7.733, 6.394], [1.287, 7.332, 3.297], [13.057, 0.232, 12.86], [13.425, 6.998, 12.609], [7.105, 13.245, 12.073], [8.498, 9.574, 9.668], [13.57, 12.827, 8.184], [6.17, 6.871, 12.448], [10.602, 5.595, 5.934], [9.747, 7.769, 7.014], [6.478, 13.139, 1.041], [2.606, 0.179, 0.491], [1.425, 10.061, 10.648], [11.845, 4.188, 14.267], [11.84, 0.359, 5.674], [8.795, 2.354, 4.719], [2.701, 12.786, 12.103], [7.135, 4.236, 9.774], [2.812, 4.54, 6.367], [3.497, 8.375, 14.246], [13.312, 2.315, 11.455], [7.648, 9.439, 3.393], [11.473, 6.17, 9.589], [4.417, 5.339, 2.866], [1.439, 1.903, 1.905]], "Se": [[4.755, 3.617, 9.359], [9.433, 5.906, 2.608], [2.008, 0.76, 11.537], [4.456, 5.136, 12.621], [0.533, 11.681, 12.166], [4.373, 14.08, 2.094], [11.637, 8.258, 8.429], [8.972, 10.937, 1.966], [6.81, 7.673, 5.88], [11.72, 10.248, 13.528], [14.166, 9.312, 3.019], [3.439, 8.236, 3.995], [11.467, 11.944, 7.315], [14.002, 3.717, 13.329], [6.582, 8.168, 1.66], [3.432, 1.77, 13.15], [2.907, 10.429, 0.99], [9.436, 0.53, 6.192], [3.736, 0.21, 6.942], [3.117, 9.909, 7.323], [9.396, 12.453, 3.722], [2.438, 8.28, 12.018], [10.041, 11.342, 10.296], [6.31, 10.601, 10.05], [13.077, 5.0, 1.884], [12.651, 9.117, 11.684], [10.677, 2.297, 3.204], [2.513, 4.247, 3.957], [1.466, 6.491, 6.796], [13.766, 6.157, 10.352], [7.93, 11.181, 6.793], [2.303, 1.53, 8.265], [7.637, 5.541, 13.835], [7.989, 4.448, 7.541], [8.784, 8.699, 11.902], [10.999, 2.892, 11.159], [14.036, 9.39, 6.733], [1.463, 0.494, 3.886], [10.396, 9.214, 5.17], [5.893, 1.178, 7.207], [11.202, 6.219, 13.106], [12.259, 2.604, 4.897], [3.603, 5.34, 10.436], [13.439, 1.195, 1.548], [6.919, 6.585, 10.14], [1.078, 2.941, 6.843], [0.831, 12.849, 6.289], [14.208, 12.427, 1.045], [11.899, 13.56, 10.938], [6.289, 4.5, 4.272], [3.071, 11.731, 9.962], [5.558, 0.174, 10.684], [12.877, 0.819, 7.79], [5.739, 11.804, 13.47], [4.931, 3.394, 1.447], [11.827, 4.62, 7.728], [7.47, 1.215, 3.047], [7.305, 0.573, 13.873], [1.872, 6.832, 0.995], [10.883, 0.504, 13.873], [12.557, 6.409, 4.804], [5.86, 11.06, 3.706]]}}, "run_times": ["melt and quench on a learned NEP in LAMMPS, and an anneal on PET-MAD-S 1.6, 6 runs (100 atoms): 657 to 1,009 s each on 4 vCPUs (AMD EPYC, Intel Xeon).", "r²SCAN+rVV10 relaxation in VASP, 6 runs (100 atoms): 292 to 2,862 s each on 16 vCPUs (AMD EPYC, Intel Xeon).", "r²SCAN response to a field in VASP, 3 runs (100 atoms): 1,009 to 1,067 s each on 16 vCPUs (Intel Xeon).", "r²SCAN+rVV10 force constants in VASP, 3 runs (100 atoms): 443 to 638 s each on 16 vCPUs (AMD EPYC, Intel Xeon).", "r²SCAN+rVV10 elastic constants in VASP, 6 runs (100 atoms): 639 to 935 s each on 16 vCPUs (AMD EPYC, Intel Xeon).", "HSE06 levels in VASP, 4 runs (100 atoms): 150 to 204 s each on 16 vCPUs (Intel Xeon).", "r²SCAN optical spectrum in VASP, 4 runs (100 atoms): 371 to 1,327 s each on 16 vCPUs (AMD EPYC, Intel Xeon).", "r²SCAN response to a field in VASP, with no result: 55 s on 16 vCPUs (Intel Xeon)."]}